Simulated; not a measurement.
{"formula": "Tl3Sc2PaS6", "space_group": "C2/m", "property": "Bader charges", "method": {"name": "r²SCAN+rVV10, with Bader's analysis of the density", "program": "our DFT code", "known_error": "In our tests on over 100 crystals, our DFT code's and VASP's mean charges of an element differed by 0.01 e in the median, and by about 0.3 e at most, in perchlorates, where our DFT code's match a calculation with all the electrons."}, "notes": ["A Bader charge is not an oxidation state: in a salt it's usually smaller, and in an alloy it also counts how the atoms share the space.", "Our own script averages the atoms' charges, and gives any maximum of the density on a bond between two like atoms of a non-metal or metalloid to those atoms.", "Electrons between the atoms, as in an electride, count as an atom's unless the density has a maximum there.", "The values leave out spin–orbit coupling.", "The remaining notes are on the crystal's structure and ground state.", "Few compounds of Pa have been made, so a missing competing phase is likelier than usual.", "A partly filled 5f shell has several states in r²SCAN, and a calculation can end in one that is up to 0.1 eV per atom above the lowest, with another gap and another ranking of the magnetic orders.", "r²SCAN puts the filled 5f levels of protactinium too high and the empty ones too low, which can close a gap, and then makes its magnetic order unreliable.", "r²SCAN+rVV10 can give a metal moments that are too large, or that the real one lacks, and can choose the wrong order."], "caution": "The crystal's structure or ground state is in some doubt; see the notes after the results.", "values": {"mean_charges_e": {"Tl": 0.49, "Sc": 1.85, "Pa": 2.21, "S": -1.23}, "mean_basin_volumes_Å3": {"Tl": 30.9, "Sc": 10.2, "Pa": 19.6, "S": 27.6}}, "structure": {"cell": {"a": 6.598, "b": 11.428, "c": 8.215, "beta": 105.7}, "sites": [["Tl", "2a", 0, 0, 0], ["Tl", "4g", 0, 0.3339, 0], ["Sc", "4h", 0, 0.1667, 0.5], ["Pa", "2d", 0, 0.5, 0.5], ["S", "4i", 0.2149, 0, 0.6832], ["S", "8j", 0.2352, 0.3267, 0.6836]], "relaxed_in": "r²SCAN+rVV10", "starting_structure": "a calculated one from the Alexandria database"}, "ground_state": {"method": "r²SCAN+rVV10", "program": "our DFT code", "energy_above_hull_meV_per_atom": 63, "magnetic_order": "ferromagnetic", "kind_of_order_is_decided_in_this_method": false}, "notes_on_the_results": {"notes": ["The remaining notes are on the crystal's structure and ground state.", "The ground state's moments on protactinium are the spins alone, without the orbital moments that spin–orbit coupling brings. The real moments on protactinium, and their order, may be quite different, or they may vanish.", "The magnetic order is undecided, since the lowest states are too close to rank with confidence.", "Spin–orbit coupling takes the ground state's density of states at the Fermi level from 0.36 to 0.64 per eV per atom. So large a change may come from a sharp peak, and is then unreliable."]}, "run_times": {"this_property": ["Our DFT code, r²SCAN+rVV10 single point with Bader charges (12 atoms, 360 k-points, spin-polarised): 3.2 min on 16 vCPUs (Intel Xeon)."]}}